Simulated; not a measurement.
{"formula": "C4H11Br2N", "space_group": "Pnma", "property": "relaxed structure and formation energy", "method": {"name": "r²SCAN+rVV10", "program": "dft", "known_error": "On molecular and organic crystals with hydrogen in our tests, none with a Hubbard U, it put 14 formation energies 0.1 eV per atom below their measured enthalpies, and made volumes 5% too small, on average. Its competing phases and elements may have used any of our builds. Put on one zero, their energies agreed within 0.13 meV per atom in nine of ten, but about one magnetic run in fifty ended in another state."}, "notes": ["The hull is built from a list of measured and predicted phases of these elements, in the same method. Most of those were relaxed by a learned potential and then loosely by DFT, which in a few left the potential's cell as it was.", "The formation energy leaves out zero-point energy, which matters with so much hydrogen.", "The cohesive energy is relative to free atoms, and not to free molecules.", "An organic compound can lie far above the hull and still keep, since its bonds change only over high barriers.", "The groups are judged by their atoms' distances, and leave out bonds to metals.", "A label such as C1 counts that element's sites, in the structure's order.", "The formation energy is relative to graphite, H₂ molecules, N₂ molecules and solid Br₂.", "Our list of phases has no other structure of this formula, so none was compared.", "In a crystal of molecules, the gap in r²SCAN+rVV10 was typically 35 to 45% narrower than by G₀W₀ in our tests."], "values": {"formation_energy_eV_per_atom": -0.202, "energy_above_hull_meV_per_atom": 135, "cohesive_energy_eV_per_atom": 3.77, "band_gap_eV": 4.59, "gap_is_direct": true, "least_direct_gap_eV": 4.59, "density_g_per_cm3": 2.05, "volume_Å3_per_atom": 10.48, "magnetic_order": "none", "covalent_groups_of_non_metals_per_formula_unit": {"C4H11BrN": 1}, "dimensions_of_bonding": 0, "is_polar": false, "nearest_neighbours_Å": {"C–H": 1.09, "C–N": 1.49, "C–Br": 1.95, "H–Br": 2.74}, "neighbours": {"C1 and C3": "3 H at 1.09 Å and 1 N at 1.49 to 1.51 Å", "C2": "2 H at 1.09 Å (113° apart), 1 N at 1.49 Å and 1 Br at 1.95 Å (N–C–Br 114°)", "H1, H2, H3, H4, H5 and H6": "1 C at 1.09 Å", "N": "4 C (3 at 1.49 and 1 at 1.51 Å)", "Br1": "1 C at 1.95 Å", "Br2": "5 H (1 at 2.74, 2 at 2.76 and 2 at 2.78 Å)"}, "lowest_mixture_of_other_formulas": [{"formula": "CH4", "space_group": "I-43m", "share_of_atoms": 0.417, "formation_energy_eV_per_atom": -0.258, "structure_is_from": "the Materials Project"}, {"formula": "NH4Br", "space_group": "P-43m", "share_of_atoms": 0.333, "formation_energy_eV_per_atom": -0.6, "structure_is_from": "the Materials Project"}, {"formula": "C", "share_of_atoms": 0.139}, {"formula": "HBr", "space_group": "Cmc2_1", "share_of_atoms": 0.111, "formation_energy_eV_per_atom": -0.264, "structure_is_from": "the Materials Project"}], "energy_above_that_mixture_meV_per_atom": 135}, "measured": ["Measured at 115 K: a = 19.674 Å, b = 6.932 Å and c = 5.704 Å (Acta Crystallographica E, 2007; COD 2213502). The relaxed volume is 3.0% smaller. In the measured cell, the relaxed fractional coordinates put every atom but H within 0.05 Å of its measured place, and every H within 0.20 Å. A measured place of H is often rough, above all where it was found with X-rays, which hardly see H and put it too near the atom that it is bonded to.", "Measured: volume 10.80 Å³/atom (115 K, diffraction)."], "structure": {"cell": {"a": 19.437, "b": 6.913, "c": 5.617}, "sites": [["C", "4c", 0.0408, 0.25, 0.1443], ["C", "4c", 0.1631, 0.25, 0.1861], ["C", "8d", 0.1092, 0.0738, 0.8505], ["H", "4c", -0.0013, 0.25, 0.0158], ["H", "8d", 0.0397, 0.1199, 0.2537], ["H", "8d", 0.0649, 0.079, 0.7325], ["H", "8d", 0.1073, 0.5535, 0.9647], ["H", "8d", 0.1567, 0.0754, 0.7484], ["H", "8d", 0.1577, 0.1184, 0.2912], ["N", "4c", 0.1069, 0.25, 0.0046], ["Br", "4c", 0.2552, 0.25, 0.0503], ["Br", "4c", 0.4179, 0.25, 0.884]], "relaxed_in": "r²SCAN+rVV10", "before_relaxation": {"source": "a measured one from the Crystallography Open Database", "space_group": "Pnma", "cell": {"a": 19.674, "b": 6.932, "c": 5.704}, "sites": [["C", "4c", 0.0417, 0.25, 0.1398], ["C", "4c", 0.1621, 0.25, 0.1853], ["C", "8d", 0.1104, 0.0733, 0.8522], ["H", "4c", 0.007, 0.25, 0.027], ["H", "8d", 0.038, 0.14, 0.237], ["H", "8d", 0.073, 0.084, 0.751], ["H", "8d", 0.111, 0.539, 0.955], ["H", "8d", 0.154, 0.075, 0.771], ["H", "8d", 0.158, 0.131, 0.275], ["N", "4c", 0.1068, 0.25, 0.004], ["Br", "4c", 0.2533, 0.25, 0.0546], ["Br", "4c", 0.4172, 0.25, 0.8838]]}}, "notes_on_the_results": {"notes": ["DFT reaches this structure both by itself and after a learned potential has taken the relaxation's first steps. No distortion of lower symmetry was looked for, except any that an order of spins or orbitals brings, so the crystal may be unstable against one.", "The strongest bonds, judged by their lengths, form separate C₄H₁₁NBr groups and single Br atoms, and the shortest contact between those is H–H at 2.46 Å. That joins two of one kind of part, and not parts of different kinds. Between atoms other than H it is Br–Br at 3.30 Å.", "The relaxed crystal is itself among the listed phases, one from the Materials Project, and the Materials Project or the COD lists a sample in its space group.", "No moments survive from a start with parallel spins.", "The band gap is direct, at Γ. The conduction bands are as low at a point near k = (0, 0, 0.26), to within 0.01 eV. Here k is in the reciprocal axes of the conventional cell."]}, "run_times": {"relaxation_and_ground_state": ["The learned potential PET-MAD, first guess at the structure, which DFT may not use (72 atoms): 18 s on 4 vCPUs (Intel Xeon).", "r²SCAN+rVV10 single point, 2 runs (72 atoms, 12 k-points, spin-polarised): 11 to 17 s each on 16 vCPUs.", "r²SCAN+rVV10 relaxation, 3 runs (72 atoms): from 15 s (12 k-points, 8 steps) to 18 s (48 k-points, 2 steps) on 16 vCPUs (AMD EPYC), summing to 49 s.", "r²SCAN+rVV10 single point with band energies, 2 runs (72 atoms, 12 k-points): 7 s (bands at 10 k-points) and 14 s (bands at 34 k-points) on 16 vCPUs (AMD EPYC).", "Together these used 27 vCPU-minutes."]}}